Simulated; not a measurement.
{"formula": "TaNb2Te4S2", "space_group": "P3m1", "property": "a calculation that gave no result", "of": {"calculation": "magnetocrystalline anisotropy", "settings": {"functional": "r2SCAN", "self-consistent": false}}, "method": {"name": "magnetocrystalline anisotropy, for the crystal as relaxed in r²SCAN+rVV10", "program": "dft"}, "notes": ["The remaining notes are on the crystal's structure and ground state.", "r²SCAN+rVV10 can give a metal moments that are too large, or that the real one lacks, and can choose the wrong order."], "caution": "The crystal's structure or ground state is in some doubt; see the notes after the results.", "structure": {"cell": {"a": 3.538, "c": 21.027}, "sites": [["Ta", "1a", 0, 0, 0], ["Nb", "1a", 0, 0, 0.342], ["Nb", "1b", "1/3", "2/3", 0.6849], ["Te", "1a", 0, 0, 0.5951], ["Te", "1a", 0, 0, 0.7748], ["Te", "1b", "1/3", "2/3", 0.2521], ["Te", "1b", "1/3", "2/3", 0.4318], ["S", "1b", "1/3", "2/3", 0.0709], ["S", "1b", "1/3", "2/3", 0.9287]], "relaxed_in": "r²SCAN+rVV10", "starting_structure": "a calculated one from the Alexandria database"}, "ground_state": {"method": "r²SCAN+rVV10", "program": "dft", "energy_above_hull_meV_per_atom": 108, "magnetic_order": "ferrimagnetic", "kind_of_order_is_decided_in_this_method": false}, "notes_on_the_results": {"notes": ["The anisotropy is not settled, since the spins' response to spin–orbit coupling could not be solved.", "The remaining notes are on the crystal's structure and ground state.", "The magnetic order is undecided, since the lowest states are too close to rank with confidence."]}, "run_times": {"this_calculation": ["r²SCAN single point with force-theorem magnetic anisotropy, stopped by an error (9 atoms, 225 k-points, spin-polarised): 3.6 min on 16 vCPUs (Intel Xeon)."]}}